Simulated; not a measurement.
{"step": "Ru(CH3C(CH2)C(CH2)CH2)* → Ru* + CH3C(CH2)C(CH2)CH2*", "face": "CsCl-type RuSi(110)", "about": "Part of a network of reactions for the thermal atomic layer deposition of RuSi on itself. The slab was cut from the crystal at rev-vdW-DF2's lattice (a = 2.931 Å), and is 6.3 Å thick, with its lowest 50% of atoms held and Ru and Si outermost. In rev-vdW-DF2 it had the lowest surface energy of 8 endings of 5 low-index faces that aren't polar, each in its smallest cell, at chemical potentials midway between those of the film's equilibria with its two neighbouring solids. In rev-vdW-DF2's tests of this slab with Cl, CO and an adatom, a finer k-mesh than the energies' moved an energy of adsorption by up to 0.03 eV (1.5%), a wider cell (where the site was the same) by 0.02 eV (1.1%), and more held layers by 0.04 eV (2.2%), where the percentages are of those energies' mean size. The film is taken to be this form of the crystal, though it may grow in another, or be amorphous.", "method": "Plane-wave PAW DFT in our DFT code. rev-vdW-DF2 made the structures and vibrations, from starts that learned potentials proposed, and r²SCAN+rVV10, optB88-vdW and RPBE are single points on those structures. optB88-vdW is close kin to rev-vdW-DF2, so their agreement shows little, and RPBE has no dispersion, so it binds large fragments too weakly. A star marks what is adsorbed. Each fragment is alone in its cell on a clean face, where a film that grows is crowded and rough. Energies are electronic, with no zero-point energy unless they say so. The slab is Ru32Si32, with its lowest 32 atoms held, in a cell of 0.97 nm² by 25 Å, with a dipole correction. Its k-mesh is 2×2 shifted for structures and 3×3 for energies, which are extrapolated from a Gaussian smearing of 0.2 eV. Each energy had a search for lower electronic states. rev-vdW-DF2's also tested for a magnet, and the other methods have spin only where it found one. Wavenumbers are with the slab held still, so by the reduced mass the stretch of a bond to one of its atoms is too low, by up to about half where that atom is much the lighter. Reactants and products are each at their lowest found, and apart, from runs that aren't among those timed here. Atoms count as bonded within 1.22 times the sum of their covalent radii plus 0.1 Å, and hollows of different stacking aren't told apart.", "search": "The learned potential PET-MAD began 64 scans, and refined the lowest. Another learned potential climbed from 32 copies of the lowest tops. DFT tried 2 of the lowest paths, and a lower one may exist. Moves between sites and conformers are taken to be faster than the step. One calculator jumped between all these structures, which is the likely cause of any warning on its trajectory's energy.", "known_errors": ["Against 15 barriers of small molecules on Ru, Rh, Ir and NiAl, derived from measurements (three are those of functionals that match molecular beams, one of them RPBE), the mean absolute error was 0.41 eV (46% of the mean size) in rev-vdW-DF2, 0.50 (55%) in r²SCAN+rVV10, 0.35 (39%) in optB88-vdW and 0.16 (18%) in RPBE. On average rev-vdW-DF2 put the 7 from the gas 0.56 eV (77%) too low, the 5 splittings on the surface 0.29 eV (31%) too low and the 3 recombinations 0.28 eV (22%) too high. In rev-vdW-DF2, 29 differences between them of over 0.2 eV (0.87 on average) were 58% off, and 86% had the right sign. So rev-vdW-DF2 missed our pass mark (0.2 eV and 25%, with differences under 50% off and 85% right in sign). RPBE met it. Trends between faces are barely tested. No measured case had a halogen, a precursor or a large ligand, or was on Mo or a silicide.", "In all 26 whole reactions that were checked against tabulated enthalpies (of metal halides, carbonyls and RuO₄), all four methods put the way from the gaseous precursor to the film too far uphill, by a mean 1.6 to 1.9 eV a molecule (47% to 57% of the mean size). Their spread doesn't show this error, and how it's shared among the steps is unknown.", "A random 162 steps were searched again on PET-MAD alone, about three times as hard and from another seed. In rev-vdW-DF2 its top was over 0.1 eV lower (about 14% of a typical barrier) in 24, and that much higher in 11. Only 10 of the lower ones were converged saddles that lead to the products, and those were at most 0.5 eV lower.", "As a test of the program alone, VASP made r²SCAN+rVV10 single points on the same structures for 1099 steps of smaller fragments without spin. Its barriers differed from our DFT code's by a mean 0.004 eV (0.6% of their mean size), and by at most 0.03."], "outcome": "The top is a saddle that was converged on DFT's forces, with a negative curvature along its mode. DFT relaxations from its two sides gave the structures before and after it. Those could stop at 0.05 eV/Å, so either may be a shelf and no true minimum. It's the highest point of a path of several stages, not all of which DFT followed. The reactants are still whole on both sides of this saddle, so it only changes how they're bound. ", "top_above_the_reactants_eV": {"r²SCAN+rVV10": 3.13, "optB88-vdW": 2.83, "RPBE": 2.95}, "reaction_energy_eV": {"rev-vdW-DF2": 1.33, "r²SCAN+rVV10": 1.26, "optB88-vdW": 1.28, "RPBE": 1.49, "range": "0.23 eV, 17% of their mean size (0.07 eV without RPBE)", "signs": "agree"}, "rates": {"about": "By transition-state theory, at kT/h over the highest in free energy of the top and the two sides, with no tunnelling, diffusion or count of equivalent paths. Where two fragments meet, a constant is per site, and is to be multiplied by both coverages. The adsorbate's atoms vibrate harmonically on a rigid slab, with imaginary modes and those under 50 cm⁻¹ raised to that, which understates the entropy of what is loosely bound.", "°C": [200, 300, 400], "forward": {"rev-vdW-DF2_zero_point_change_to_the_top_eV": -0.08, "rev-vdW-DF2_prefactor_over_the_top_at_300_°C_per_s": "3.5e+13", "log10_rate_constant_per_s": {"rev-vdW-DF2": [-16.3, -11.0, -7.3], "r²SCAN+rVV10": [-18.9, -13.2, -9.2], "optB88-vdW": [-15.8, -10.6, -6.9], "RPBE": [-17.0, -11.6, -7.8], "range": [3.1, 2.6, 2.3], "range_without_RPBE": [3.1, 2.6, 2.3]}}, "backward": {"rev-vdW-DF2_zero_point_change_to_the_top_eV": -0.09, "rev-vdW-DF2_prefactor_over_the_top_at_300_°C_per_s": "3.8e+13", "log10_rate_constant_per_s": {"rev-vdW-DF2": [-2.0, 0.8, 2.8], "r²SCAN+rVV10": [-5.4, -2.0, 0.4], "optB88-vdW": [-2.0, 0.8, 2.8], "RPBE": [-1.1, 1.6, 3.4], "range": [4.3, 3.6, 3.0], "range_without_RPBE": [3.4, 2.8, 2.4]}}}, "in_rev-vdW-DF2": {"apart": {"Ru(CH3C(CH2)C(CH2)CH2)*": "Ru to 2 Ru and 2 Si; C to 1 Ru", "Ru*": "Ru to 2 Ru and 2 Si", "CH3C(CH2)C(CH2)CH2*": "C to 1 Ru (×4); C to 1 Si"}, "along_the_path": {"before": {"eV_against_the_top_on_the_structures_mesh": -1.68, "parting_Ru1–C9_Å": 2.17, "bonded": "Ru to 2 Ru and 2 Si; C to 1 Si; C to 1 Ru"}, "top": {"eV_against_the_top_on_the_structures_mesh": 0.0, "parting_Ru1–C9_Å": 2.12, "bonded": "Ru to 2 Ru and 1 Si; C to 1 Ru (×2)"}, "after": {"eV_against_the_top_on_the_structures_mesh": -0.11, "parting_Ru1–C9_Å": 2.16, "bonded": "Ru to 2 Ru and 1 Si; C to 1 Ru (×2)"}}, "at_the_top": {"bonds_to_the_slab_Å": {"Ru1–Si(s)": [2.29], "Ru1–Ru(s)": [2.33, 2.84], "C2–Ru(s)": [2.46], "C10–Ru(s)": [2.22]}, "own_bonds_Å": {"C2–C5": 1.5, "C5–C6": 1.36, "Ru1–C9": 2.12, "C5–C9": 1.51, "C9–C10": 1.47, "Ru1–C13": 2.5, "C9–C13": 1.54}, "bader_charge_e": -0.64, "bader_charges_e": {"Ru1": -0.17, "C2": -0.21, "C5": -0.03, "C6": -0.07, "C9": -0.1, "C10": -0.15, "C13": -0.05}, "work_function_eV": {"clean": 5.14, "with_it": 4.1}, "d_band_centre_of_the_bonded_atoms_when_clean_eV": -1.33, "largest_move_of_a_slab_atom_Å": 0.22, "wavenumbers_cm-1": "139i 27 73 93 123 157 158 173 214 235 322 345 375 452 469 489 610 636 645 692 711 831 853 900 943 966 981 1029 1046 1129 1197 1252 1323 1370 1401 1412 1421 1437 1545 2877 2937 2948 2967 3000 3009 3052 3071 3134", "structure_Å": "Ru1 0.00 0.00 1.72; C2 -4.07 1.13 2.19; H3 -4.57 2.04 2.52; H4 -4.65 0.24 2.48; C5 -2.67 1.10 2.72; C6 -2.15 2.24 3.24; H7 -2.71 3.17 3.23; H8 -1.14 2.29 3.67; C9 -1.86 -0.18 2.72; C10 -2.51 -1.37 2.16; H11 -3.59 -1.45 2.35; H12 -2.04 -2.31 2.50; C13 -1.00 -0.42 3.97; H14 -0.41 0.45 4.31; H15 -0.32 -1.29 3.84; H16 -1.66 -0.68 4.82; Si(s) 0.76 -1.32 0.01; Ru(s) -1.96 -1.15 0.02; Ru(s) -0.19 1.44 -0.11; Ru(s) -5.11 1.28 -0.03"}}, "run_times": ["a search for a fragment's poses with the learned potential PET-MAD (80 atoms): 1,184 s on 16 vCPUs (Intel Xeon).", "a search for a step's saddles with the learned potential PET-MAD, 2 runs (80 atoms): 2,532 to 2,929 s each on 16 vCPUs (AMD EPYC, Intel Xeon).", "rev-vdW-DF2 search for a saddle and its ends in our DFT code, with the learned potential PET-MAD choosing the steps, 2 runs (80 atoms): 1,599 to 4,309 s each on 16 vCPUs (AMD EPYC, Intel Xeon).", "rev-vdW-DF2 relaxation of a slab in our DFT code (64 atoms): 22 s on 16 vCPUs (AMD EPYC).", "rev-vdW-DF2 single point on a slab in our DFT code, with a search for lower electronic states, 3 runs (64 to 80 atoms): 13 to 367 s each on 16 vCPUs (AMD EPYC, Intel Xeon).", "r²SCAN+rVV10 single point on a slab in our DFT code, with a search for lower electronic states, 2 runs (64 to 80 atoms): 79 to 113 s each on 16 vCPUs (AMD EPYC).", "optB88-vdW single point on a slab in our DFT code, with a search for lower electronic states, 2 runs (64 to 80 atoms): 22 to 34 s each on 16 vCPUs (AMD EPYC).", "RPBE single point on a slab in our DFT code, with a search for lower electronic states, 2 runs (64 to 80 atoms): 19 to 27 s each on 16 vCPUs (AMD EPYC).", "searches for saddles and their ends with a learned potential, and not DFT (80 atoms): 22 s on one shared H100.", "rev-vdW-DF2 relaxation of a held top in our DFT code, with the learned potential PET-MAD choosing the steps (80 atoms): 107 s on 16 vCPUs (Intel Xeon).", "rev-vdW-DF2 force constants of an adsorbate by finite differences in our DFT code, 3 runs (80 atoms): 382 to 753 s each on 16 vCPUs (AMD EPYC, Intel Xeon)."]}